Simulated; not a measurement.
{"formula": "YCd4O(BO3)3", "space_group": "Cm", "property": "an insulator's quasiparticle gap, with spin–orbit coupling", "method": {"name": "G₀W₀ with spin–orbit coupling, starting from the crystal as relaxed in r²SCAN", "program": "dft", "run_in": "G₀W₀ with spin–orbit coupling", "as_run": ["G₀W₀ from r²SCAN, by the DFT code, on the structure that r²SCAN relaxed in the DFT code, with the screening's full dependence on frequency and without phonons. Each band edge is then moved as spin–orbit coupling moves it in r²SCAN."], "by_quantity": ["band gap, least direct gap: G₀W₀ from r²SCAN, plus r²SCAN's shift by spin–orbit coupling"], "in_general": "One step of many-body perturbation theory corrects the band edges, usually r²SCAN's. With elements beyond Ni, each then moves as spin–orbit coupling moves it in r²SCAN. Excitons and phonons are left out. On 23 heavy-atom crystals it missed measured gaps by 0.2 eV on average and 0.9 at worst, mostly too wide. Beyond those, CsF's was 0.8 too narrow. Copper's filled d levels make gaps about 1 eV too narrow, probably partly because our basis is incomplete. The DFT code calculates the quasiparticle levels, and r²SCAN's with and without the coupling. Our own scripts extrapolate the first in plane waves and k-points, interpolate them onto the crystal's denser bands, and add the coupling's effect.", "caveats": ["No parameter was fitted to measurement, but r²SCAN is G₀W₀'s usual start here because it came nearest to measured gaps in tests, which may have included this crystal."]}, "notes": ["G₀W₀ from r²SCAN, by the DFT code, on the structure that r²SCAN relaxed in the DFT code, with the screening's full dependence on frequency and without phonons. Each band edge is then moved as spin–orbit coupling moves it in r²SCAN."], "structure": {"cell": {"a": 7.924, "b": 15.726, "c": 3.491, "beta": 99.99}, "sites": [["Y", "2a", 0.0006, 0, -0.0041], ["Cd", "4b", 0.1401, 0.3882, 0.3351], ["Cd", "4b", 0.2615, 0.184, 0.6337], ["B", "2a", 0.3693, 0, 0.7062], ["B", "4b", 0.4513, 0.3039, 0.0868], ["O", "2a", 0.195, 0, 0.5832], ["O", "2a", 0.8236, 0, 0.4231], ["O", "4b", 0.0879, 0.1417, 0.0681], ["O", "4b", 0.2901, 0.324, 0.8919], ["O", "4b", 0.4556, 0.0763, 0.7671], ["O", "4b", 0.476, 0.2323, 0.3129]], "relaxed_in": "r²SCAN", "starting_structure": "a measured one from the Crystallography Open Database"}, "values": {"band_gap_by_G₀W₀_plus_r²SCAN's_shift_by_spin–orbit_coupling_in_eV": 4.35, "least_direct_gap_by_G₀W₀_plus_r²SCAN's_shift_by_spin–orbit_coupling_in_eV": 4.5, "excess_of_the_least_direct_gap_over_the_band_gap_by_G₀W₀_plus_r²SCAN's_shift_by_spin–orbit_coupling_in_eV": 0.15}, "notes_on_the_results": {"notes": ["Band gap in G₀W₀, with spin–orbit coupling: 4.35 eV, indirect, from the zone-boundary point k = (0, 1, 0) to Γ. The least direct gap is 4.50 eV, at Γ. Here k is in the reciprocal axes of the conventional cell. Without the coupling the band gap is 4.35 eV. The steps and the error that follow are of that gap.", "In r²SCAN, G₀W₀'s two edge states lie 2.66 eV apart. With bare exact exchange in place of r²SCAN's exchange and correlation they would lie 11.9 eV apart, so screening takes back 7.5 eV. The quasiparticles' weights Z are 0.78 at the top and 0.84 at the bottom.", "Convergence: 32 k-points, with the screening and the empty bands cut off at 100 eV, give an unconverged 3.88 eV. Extrapolating the mesh, from 16 and 32 points, changes that by −0.01 eV. Extrapolating the basis, by runs with harder PAW files and cutoffs of up to 260 eV on a coarser mesh, and by a remainder that is fitted to higher cutoffs in small cells, changes it by +0.48 eV. The numerical error is about ±0.08 eV, mostly from the basis."], "on_the_method": {"caveats": ["The numerical error is about ±0.08 eV, mostly from the basis."], "uncertainty_of_the_calculation": {"band gap": "0.08 eV"}}}, "run_times": {"this_calculation": ["G₀W₀@r²SCAN quasiparticle energies with their ground state, 4 runs (18 atoms): from 13 s (3 k-points, 566 bands, 100 eV screening cutoff) to 74 s (16 k-points, 566 bands, 100 eV screening cutoff) on 4 vCPUs (Intel Xeon), summing to 2.7 min.", "G₀W₀@r²SCAN quasiparticle energies with their ground state, 2 runs (18 atoms): 39 s (3 k-points, 2,119 bands, 260 eV screening cutoff) and 60 s (32 k-points, 566 bands, 100 eV screening cutoff) on 16 vCPUs.", "r²SCAN single point with band energies, 2 runs (18 atoms, 48 k-points): 18 s (bands at 10 k-points) and 19 s (bands at 1 k-point) on 4 vCPUs (Intel Xeon).", "r²SCAN+SOC single point with band energies (18 atoms, 48 k-points, with a search for the band edges over many further k-points): 38 s on 16 vCPUs (Intel Xeon).", "Together these used 50 vCPU-minutes."]}}